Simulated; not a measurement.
{"formula": "ScInGeBr6", "space_group": "P312", "property": "band gap", "method": {"name": "HSE06, without phonons or spin–orbit coupling, but for the values that name the coupling", "program": "dft", "known_error": "In our tests on 31 oxides and halides of Zn, Cd, Ga, In, Ge, Sn or Sb, HSE06's gap was nearly always narrower than the measured one, by 0.55 eV on average."}, "notes": ["HSE06's band edges were sought on its k-mesh, at points where the ground state's bands lie at or near their edges, and where its own levels pointed to a narrower gap. So a place that symmetry doesn't fix is usually taken from those bands, and is only rough.", "Coordinates of k are in the reciprocal axes of the conventional cell."], "structure": {"cell": {"a": 7.046, "c": 6.833}, "sites": [["Sc", "1a", 0, 0, 0], ["In", "1d", "1/3", "2/3", 0.5], ["Ge", "1e", "2/3", "1/3", 0], ["Br", "6l", 0.3196, 0.0301, 0.2277]], "relaxed_in": "r²SCAN+rVV10", "starting_structure": "a calculated one from the Alexandria database"}, "values": {"band_gap_eV": 3.01, "gap_type": "indirect", "valence_top_at": "Γ", "conduction_bottom_at": "near k = (0.38, −0.19, 0.43)", "least_direct_gap_eV": 3.16, "least_direct_gap_at": "near k = (0, 0, 0.11)", "band_gap_with_spin_orbit_eV": 2.97}, "ground_state": {"method": "r²SCAN+rVV10", "program": "dft", "energy_above_hull_meV_per_atom": 121, "band_gap_eV": 2.27, "magnetic_order": "none"}, "notes_on_the_results": {"notes": ["The gap with spin–orbit coupling is HSE06's, less the 0.04 eV that the coupling takes from the gap in r²SCAN on this structure."]}, "run_times": {"this_property": ["HSE06 single point with band energies (9 atoms, 4×4×4 k-mesh, bands at 5 k-points): 62 s on 16 vCPUs (Intel Xeon).", "r²SCAN single point, 2 runs (9 atoms): 15 s (4×4×4 k-mesh) and 15 s (150 k-points) on 4 vCPUs (Intel Xeon).", "r²SCAN single point with band energies, 3 runs (9 atoms, 4×4×4 k-mesh): from 13 s (bands at 27 k-points) to 30 s (bands at 35 k-points) on 4 vCPUs (Intel Xeon), summing to 59 s.", "r²SCAN+SOC single point with band energies (9 atoms, 4×4×4 k-mesh, with a search for the band edges over many further k-points): 32 s on 16 vCPUs (Intel Xeon).", "Together these used 31 vCPU-minutes.", "Of these, the runs added for a study of the band edges with spin–orbit coupling (methods run: r²SCAN, r²SCAN+SOC) used 14 vCPU-minutes.", "A calculation may also rest on runs that weren't added for it."]}}